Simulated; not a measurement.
{"formula": "Ba2CoIrGa6", "space_group": "R-3m", "property": "relaxed structure and formation energy", "method": {"name": "r²SCAN", "program": "dft", "known_error": "On alloys and other crystals with few anions or none in our tests, it missed measured formation enthalpies by 0.05 eV per atom and volumes by 1.5% on average. Its competing phases and elements may have used any of our builds. Put on one zero, their energies agreed within 0.13 meV per atom in nine of ten, but about one magnetic run in fifty ended in another state."}, "notes": ["A learned potential took the relaxation's first steps, and DFT finished it. No distortion of lower symmetry was looked for, except any that an order of spins or orbitals brings, so the crystal may be unstable against one.", "The values with spin–orbit coupling rest on a further run, with no atom moved. All the others leave it out.", "The hull is built from a list of measured and predicted phases of these elements, in the same method. Most of those were relaxed by a learned potential and then loosely by DFT, which in a few left the potential's cell as it was.", "In our tests the cohesive energies of 22 transition metals missed by 0.4 eV per atom on average, and a compound carries its elements' errors in proportion.", "The states at the Fermi level are averaged over about 0.1 eV.", "Our list of phases has no other structure of this formula, so none was compared.", "r²SCAN puts the magnetic metals Cr, Fe and Co too low in energy beside many of their compounds, so one that has been made can seem unstable, most of all where that element is among its competing phases. In our tests, the formation energies of CoSb, Co₂P, Zr₂Co, HfCo₂, FeGe, FeSi and Cr₃Si lay about 0.1 to 0.2 eV per atom above measured ones, but those of Pt's alloys with Cr or Fe (CrPt₃, FePt, FePt₃ and Fe₃Pt) lay about as far below."], "structure": {"cell": {"a": 6.627, "c": 16.863}, "sites": [["Ba", "6c", 0, 0, 0.2782], ["Co", "3a", 0, 0, 0], ["Ir", "3b", 0, 0, 0.5], ["Ga", "18h", 0.1418, 0.8582, 0.1002]], "relaxed_in": "r²SCAN", "before_relaxation": {"source": "a calculated one from the Alexandria database", "space_group": "R-3m", "cell": {"a": 6.711, "c": 16.948}, "sites": [["Ba", "6c", 0, 0, 0.2763], ["Co", "3a", 0, 0, 0], ["Ir", "3b", 0, 0, 0.5], ["Ga", "18h", 0.1435, 0.8565, 0.0987]]}}, "values": {"formation_energy_eV_per_atom": -0.485, "energy_above_hull_meV_per_atom": 25, "cohesive_energy_eV_per_atom": 3.78, "band_gap_eV": 0.0, "states_at_fermi_level_per_eV_per_atom": 0.26, "unenhanced_sommerfeld_coefficient_mJ_per_K2_per_mol_of_atoms": 0.62, "density_g_per_cm3": 7.33, "volume_Å3_per_atom": 21.38, "magnetic_order": "none", "formation_energy_with_spin_orbit_eV_per_atom": -0.483, "band_gap_with_spin_orbit_eV": 0.0, "states_at_fermi_level_with_spin_orbit_per_eV_per_atom": 0.25, "dimensions_of_bonding": 3, "is_polar": false, "nearest_neighbours_Å": {"Co–Ga": 2.35, "Ir–Ga": 2.47, "Ba–Ga": 3.41}, "neighbours": {"Ba": "12 Ga (6 at 3.41 and 6 at 3.42 Å)", "Co": "6 Ga at 2.35 Å", "Ir": "6 Ga at 2.47 Å [octahedron, angles 79 to 101°]", "Ga": "1 Co at 2.35 Å, 1 Ir at 2.47 Å (Co–Ga–Ir 161°), 4 Ga (2 at 2.82 and 2 at 3.14 Å) and 4 Ba (2 at 3.41 and 2 at 3.42 Å)"}, "shortest_distances_of_other_pairs_Å": {"Ba–Ir": 3.74, "Ba–Co": 3.94}, "lowest_mixture_of_other_formulas": [{"formula": "BaIrGa3", "space_group": "Imma", "share_of_atoms": 0.5, "formation_energy_eV_per_atom": -0.593, "structure_is_from": "OQMD"}, {"formula": "BaGa4", "space_group": "I4/mmm", "share_of_atoms": 0.25, "formation_energy_eV_per_atom": -0.509, "structure_is_from": "the Materials Project"}, {"formula": "BaGa2", "space_group": "P6/mmm", "share_of_atoms": 0.15, "formation_energy_eV_per_atom": -0.577, "structure_is_from": "the Materials Project"}, {"formula": "Co", "share_of_atoms": 0.1}], "energy_above_that_mixture_meV_per_atom": 25}, "notes_on_the_results": {"notes": ["The formation energy is relative to bcc Ba, ferromagnetic fcc Co (lower in r²SCAN than its usual form), fcc Ir and α-Ga.", "No lower state came from starting with parallel or opposed spins.", "It has no gap, as the valence and conduction bands overlap, by at least 0.48 eV.", "With spin–orbit coupling it has no gap, as the valence and conduction bands overlap by at least 0.45 eV. Without it there is none, as they overlap by at least 0.48 eV. The two overlaps come from different k-points, so a change in them needn't all be the coupling's."]}, "run_times": {"relaxation_and_ground_state": ["The learned potential PET-OMat, first guess at the structure, which DFT may not use (10 atoms): 9 s on 4 vCPUs (AMD EPYC).", "r²SCAN single point, 6 runs (10 atoms): from 9 s (196 k-points, light settings) to 19 s (432 k-points) on 4 vCPUs (AMD EPYC), summing to 88 s.", "r²SCAN single point, 3 runs (20 atoms, spin-polarised, light settings): from 18 s (98 k-points) to 38 s (108 k-points) on 16 vCPUs (AMD EPYC), summing to 85 s.", "r²SCAN relaxation (10 atoms, 6×6×6 k-mesh, 6 steps): 11 s on 16 vCPUs (AMD EPYC).", "r²SCAN single point with band energies, 2 runs (10 atoms, 6×6×6 k-mesh): 13 s (bands at 111 k-points) and 15 s (bands at 417 k-points) on 16 vCPUs (AMD EPYC).", "r²SCAN single point with band energies (10 atoms, 6×6×6 k-mesh, bands at 11 k-points): 16 s on 4 vCPUs (AMD EPYC).", "r²SCAN single point with density of states (10 atoms, 108 k-points, 864-point k-mesh for the density of states): 14 s on 16 vCPUs (AMD EPYC).", "r²SCAN+SOC single point with density of states (10 atoms, 108 k-points, 864-point k-mesh for the density of states): 29 s on 16 vCPUs (AMD EPYC).", "r²SCAN+SOC single point with band energies (10 atoms, 108 k-points, bands at 10 k-points): 11 s on 16 vCPUs (AMD EPYC).", "Together these used 55 vCPU-minutes."]}}